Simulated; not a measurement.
{"capacitor": "A film of wurtzite GaN (0001), 8 cation planes thick, at the polar bulk's lattice, between N-ended TiN(111) electrodes", "model": "It's a periodic stack at 0 K, which starts as one domain with abrupt, coherent interfaces, though the search may move their outermost anions. One slab of the electrode joins the film's top to the next image's bottom, which shorts the capacitor. The cell's area is 8.8 Å², each plane has 1 of the film's cations, and the electrodes are strained onto it. Unless a change is named, the film starts stoichiometric, in whole bilayers. Polarisation is counted from the flat, layered form's, so it points to the metal-polar face.", "method": "Plane-wave PAW DFT in VASP 6.6.1 at 520 eV, with 16 irreducible k-points, Gaussian smearing of 0.15 eV and no spin. For each face the learned potential PET-MAD proposed structures, from a basin-hopping search of the registry and the outermost atoms' places, at one orientation of the electrode. Where it found several low ones, they were ranked by three DFT steps each, in a film of 6 cation planes whose middle was held as in the bulk. The whole stack's atoms and its third cell vector were then relaxed in r²SCAN+rVV10, with PET-MAD proposing the steps. Every other method is a single point on that structure. A barrier is the distance from the Fermi level to the film's band edge, extrapolated to its outermost cations along the straight line of the electrostatic potential at its middle's atoms, whose slope is the field. In a polar (001) fluorite that line is fitted with a tail from each face, which falls to 31% a plane, so its field is the one that the middle would have without the faces' distortions. r²SCAN+rVV10's edges are those of a crystal that repeats the film's middle, on a Γ-centred mesh and without spin–orbit coupling. Each other method's edges are those, moved by its difference from r²SCAN+rVV10 in the bulk. r²SCAN+rVV10, PBEsol, LDA and RPBE, whose gaps are too small, are each self-consistent in the whole stack. The values with HSE06's edges keep r²SCAN+rVV10's potential and Fermi level in the stack. The polarisation is the Berry phase of the crystal that repeats the middle, and the displacement field adds the electrons' response to the film's field, by PBEsol's optical permittivity. A layer's offset is null where it lacks a fifth or more of the bulk's anions. A contact is a pair within 1.2 times the sum of its covalent radii, and isn't a bond where anions lie between two metals.", "known_errors": "These ideal interfaces miss our marks against measured ones, which are rough, oxidised and full of defects. Our 52 barriers with HSE06's edges are a mean of 0.6 eV (28%) off, counting three that we couldn't calculate as wholly wrong, and their changes between electrodes 0.47 eV (94%), with 71% of signs right. In GaN the Fermi level always came out too near the valence band, by up to 1.2 eV. In our own tests, HSE06 in the whole stack differed from its edges alone by a mean of 0.15 eV, and by up to 0.7 (25%). An electrode twice as thick moved two stacks' barriers by up to 0.07 eV (3%), and Quantum ESPRESSO matched VASP's PBEsol barriers to a mean of 0.01 eV (under 1%). The barriers' changes on switching also miss our mark. Eight are a mean of 0.7 eV (130%) from measured ones, which is worse than guessing no change. SrRuO₃'s screening length on BaTiO₃ is 2.1 and 3.4 times two measured ones. An electrode twice as thick moved two stacks' changes by 0.05 eV (14 and 10%). Faces of nearly the same energy can have very different barriers, and the search can miss a lower one. Between HfO₂, Hf₀.₅Zr₀.₅O₂ and ZrO₂ on one electrode, beyond the usual shift between those films, 30% of the barriers differed by over 0.25 eV (14% of their mean), and the worst by 2.5 eV, which can reverse the change on switching. So such a difference may come from the face that was found, and not from the film or electrode.", "numerical_checks": "The relaxation took 6 DFT points, and left a largest force of 0.015 eV/Å. A single point with spin ended with no moment over 0.05 µB. A finer k-mesh moves PBEsol's barriers by up to 0.143 eV (7.5% of its gap), and the voltage across the film from -0.113 to 0.001 V (by 100%).", "doubts": ["The electrode is strained by up to 6.6%.", "Some of these results are doubtful; see the notes after them."], "the_film's_bulk": {"lattice": "stress-free", "atoms_in_its_cell": 4, "that_cell's_r²SCAN+rVV10_edges_A": [3.181, 3.181, 5.181], "angles_deg": [90.0, 90.0, 120.0], "gaps_eV": {"r²SCAN+rVV10": 2.32, "PBEsol": 1.91, "LDA": 1.96, "RPBE": 2.01, "TASK": 3.0, "HSE06": 3.25}, "the_polar_phase's_r²SCAN+rVV10_polarisation_across_the_film_uC_per_cm2": 133.9, "its_PBEsol_optical_permittivity": 5.9}, "the_electrodes": {"crystal": "rock-salt TiN", "face": "N-ended TiN(111)", "r²SCAN+rVV10_bulk_a_b_c_A": [4.222, 4.222, 4.222], "principal_strains_to_fit_the_film_percent": [6.6, 6.6], "atomic_planes": 11, "atoms_in_its_first_plane": {"N": 1}}, "on_switching": {"about": "The downward state is the upward one inverted. Each polarity has its own lowest interfaces, so these include any change in their bonding or registry, which a real electrode may not follow. The effective screening length is ε₀ times the barrier's change over the displacement field's, and is negative where that bonding outweighs the imperfect screening.", "either_electrode": {"electron_barrier_with_the_polarisation_pointing_away_less_towards_it_eV": {"r²SCAN+rVV10": 0.1, "PBEsol": 0.11, "LDA": 0.12, "RPBE": 0.1, "the_methods_agree_in_sign": "yes", "PBEsol_on_a_finer_k-mesh": 0.0}, "r²SCAN+rVV10_effective_screening_length_A": 0.003}}, "polarised_upwards": {"outcome": "It stays polar, with 100% of the bulk's polarisation across its middle.", "between_the_outermost_cation_planes_A": 18.1, "barriers_at_the_bottom_and_top_eV": {"HSE06's edges on r²SCAN+rVV10's line-up": {"for_electrons": [1.46, 1.35], "for_holes": [1.82, 1.92]}, "r²SCAN+rVV10": {"for_electrons": [1.08, 0.98], "for_holes": [1.25, 1.36]}, "PBEsol": {"for_electrons": [0.92, 0.81], "for_holes": [1.01, 1.12]}, "LDA": {"for_electrons": [1.0, 0.89], "for_holes": [0.98, 1.1]}, "RPBE": {"for_electrons": [0.95, 0.85], "for_holes": [1.09, 1.19]}, "PBEsol_on_a_finer_k-mesh": {"for_electrons": [0.78, 0.78], "for_holes": [1.15, 1.15]}}, "upward_field_in_the_film_MV_per_cm": {"r²SCAN+rVV10": -0.6, "PBEsol": -0.6, "LDA": -0.6, "RPBE": -0.5}, "r²SCAN+rVV10_in_the_middle": {"upward_polarisation_of_its_structure_at_no_field_uC_per_cm2": 133.5, "upward_displacement_field_uC_per_cm2": 133.2, "strain_across_the_film_percent": -0.2}, "r²SCAN+rVV10_cation_planes_from_the_bottom": {"height_A": [0.0, 2.59, 5.18, 7.76, 10.35, 12.93, 15.51, 18.1], "cations'_offset_above_their_layer's_anions_A": [0.65, 0.64, 0.64, 0.63, 0.63, 0.63, 0.63, 0.63], "that_offset_in_the_bulk_A": [0.64, 0.64, 0.64, 0.64, 0.64, 0.64, 0.64, 0.64], "states_at_the_Fermi_level_per_eV_and_cation": [0.005, 0.00039, 3.5e-05, 9.4e-06, 2.5e-05, 0.0001, 0.0006, 0.0046], "cations'_mean_Bader_charge_e": [1.62, 1.62, 1.62, 1.62, 1.62, 1.62, 1.62, 1.63]}, "r²SCAN+rVV10_interfaces": {"bottom": {"outermost_cations_to_the_electrode's_first_plane_A": 2.95, "that_plane's_buckling_A": 0.0, "outermost_non-metals'_heights_beyond_those_cations_A": {"N": [0.65]}, "contacts_from_the_film_to_the_electrode": [{"pair": "N–Ti", "per_nm2": 11.4, "shortest_and_mean_A": [2.04, 2.04]}, {"pair": "Ga–Ti", "per_nm2": 34.2, "shortest_and_mean_A": [3.25, 3.25]}], "Bader_charge_of_the_electrode's_nearer_half_e_per_nm2": 3.96, "outermost_non-metals'_mean_Bader_charges_e": {"N": -1.63}, "search": "PET-MAD relaxed 192 structures, and DFT tried 2. In J/m² over the chosen one they had 0.00, 0.05 in r²SCAN+rVV10, roughly, and 0.00, 0.08 on PET-MAD."}, "top": {"outermost_cations_to_the_electrode's_first_plane_A": 1.94, "that_plane's_buckling_A": 0.0, "outermost_non-metals'_heights_beyond_those_cations_A": {"N": [-0.63]}, "contacts_from_the_film_to_the_electrode": [{"pair": "Ga–N", "per_nm2": 11.4, "shortest_and_mean_A": [1.94, 1.94]}, {"pair": "Ga–Ti", "per_nm2": 11.4, "shortest_and_mean_A": [3.35, 3.35]}], "Bader_charge_of_the_electrode's_nearer_half_e_per_nm2": -4.15, "outermost_non-metals'_mean_Bader_charges_e": {"N": -1.6}, "search": "Of 192 structures relaxed on PET-MAD, no other was distinct and low enough to try in DFT."}}, "r²SCAN+rVV10_structure": {"formula": "Ga8N14Ti5", "cell_A": [[3.181, 0.0, 0.0], [-1.591, 2.755, 0.0], [1.616, -0.984, 33.897]], "atoms_x_y_z_A": "N 0.01 1.82 -7.03; Ti 1.59 2.72 -5.56; N 1.60 0.89 -4.93; N 1.59 2.73 -2.95; Ti 1.58 0.89 -2.69; N 1.58 0.90 -0.65; Ga 1.58 2.74 0.00; N 1.58 2.74 1.96; Ga 1.58 0.91 2.59; N 1.59 0.91 4.54; Ga 1.58 2.75 5.18; N 1.59 2.74 7.13; Ga 1.59 0.91 7.76; N 1.60 0.90 9.71; Ga 1.60 2.74 10.35; N -1.58 2.74 12.30; Ga 1.60 0.90 12.93; N 1.61 0.89 14.88; Ga -1.57 2.73 15.51; N -1.57 2.72 17.46; Ga 1.61 0.89 18.10; N 1.62 0.90 20.04; Ti 0.04 1.92 20.97; N 1.62 2.68 22.23; Ti 1.61 0.84 23.41; N 0.03 1.76 24.58; Ti 1.63 2.64 25.74"}}, "notes_on_the_results": {"doubts": ["In this stack, the bottom electrode's planes 1 and 2, counted from the film, slid over the next by up to 1.8 Å, out of its crystal's stacking.", "In this stack, a finer k-mesh moves PBEsol's barriers by up to 0.143 eV (7.5% of its gap), and the voltage across the film from -0.113 to 0.001 V (by 100%)."]}, "run_times": ["r²SCAN+rVV10 relaxation of the film's bulk crystal in VASP (4 atoms): 376 s on 32 vCPUs (AMD EPYC).", "r²SCAN+rVV10, PBEsol, LDA, RPBE, TASK band edges of the film's bulk crystal in VASP (4 atoms): 32 s on 32 vCPUs (AMD EPYC).", "HSE06 band edges of the film's bulk crystal in VASP (4 atoms): 191 s on 32 vCPUs (AMD EPYC).", "r²SCAN+rVV10 Berry phases and PBEsol optical permittivity of the film's bulk crystal in VASP (4 atoms): 230 s on 32 vCPUs (AMD EPYC).", "r²SCAN+rVV10 relaxation of an electrode's bulk crystal in VASP (8 atoms): 752 s on 16 vCPUs (AMD EPYC).", "search for an interface's structure with the learned potential PET-MAD, 2 runs (19 atoms): 127 to 193 s each on 32 vCPUs (AMD EPYC).", "first relaxation of a capacitor with the learned potential PET-MAD, 3 runs (23 to 27 atoms): 10 to 15 s each on 8 vCPUs (AMD EPYC).", "r²SCAN+rVV10 relaxation of a capacitor in VASP, with steps from PET-MAD, 3 runs (23 to 27 atoms): 553 to 1,087 s each on 32 vCPUs (AMD EPYC).", "r²SCAN+rVV10 single point of a capacitor in VASP, with Bader charges by critic2 (27 atoms): 432 s on 32 vCPUs (AMD EPYC).", "PBEsol, LDA, RPBE single points of a capacitor in VASP (27 atoms): 215 s on 32 vCPUs (AMD EPYC).", "PBEsol single point of a capacitor in VASP (27 atoms): 262 s on 32 vCPUs (AMD EPYC).", "r²SCAN+rVV10 single point of a capacitor with spin in VASP (27 atoms): 478 s on 32 vCPUs (AMD EPYC).", "single points of a capacitor in VASP, with no result: 397 s on 32 vCPUs (AMD EPYC).", "r²SCAN+rVV10 band edges and Berry phase of a crystal that repeats the film's middle in VASP (4 atoms): 40 s on 32 vCPUs (AMD EPYC)."]}